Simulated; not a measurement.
{"formula": "Fe5Rh3", "space_group": "Im-3m", "property": "phonon-limited electrical resistivity", "method": {"name": "Harmonic phonons and their coupling to each spin's electrons by linear response in PBEsol, without spin–orbit coupling, and then the Boltzmann equation with the spins held in the ground state's order, whose result our own script scales to the converged plasma energies", "program": "dft", "known_error": "It leaves out magnons and disorder of the spins, and in our tests it gave 0.24 to 0.79 times the measured resistivities of seven magnets that are ordered at 300 K, and Fe's current a polarisation of 21%, against 77% measured in a film (arXiv:2412.20531)."}, "notes": ["Its metals are perfectly ordered here, and a real alloy of them may not be. The resistivity is the ordered model's. Scattering by disorder is left out, and can far outweigh the phonons', so the disordered alloy's may be many times higher.", "The mesh of phonons stands for a supercell 15 Å wide.", "The current is shared between the spins by Ziman's formula, as if only phonons scattered, and no collision flipped a spin.", "Magnons and disorder of the spins are left out. They add to the resistivity and mix the two spins' currents, the more so the nearer the ordering temperature is, which isn't calculated here.", "A magnet's phonons are interpolated plainly, with no correction from the mesh for the Fermi surface, which can put λ a fifth or more off.", "These numbers are for spins that are held in order, which can itself make directions differ. If the real crystal orders only below 300 K, or not at all, then at 300 K its current isn't polarised, and any disordered moments may scatter more than the phonons do.", "It's in PBEsol since we don't run r²SCAN's linear response on magnets.", "The remaining notes are on the crystal's structure and ground state.", "r²SCAN can give a metal moments that are too large, or that the real one lacks, and can choose the wrong order."], "caution": "Some of these results are doubtful; see the notes after them.", "structure": {"cell": {"a": 5.932}, "sites": [["Fe", "2a", 0, 0, 0], ["Fe", "8c", 0.25, 0.25, 0.25], ["Rh", "6b", 0, 0.5, 0.5]], "relaxed_in": "r²SCAN", "starting_structure": "a calculated one, made by putting other elements into a structure from the Materials Project or the Crystallography Open Database and relaxing it with the learned potential PET-OMat"}, "values": {"resistivity_300K_microohm_cm": 4.3, "current_weighted_mean_free_path_300K_nm": 51, "currents_spin_polarisation_towards_the_majority_percent": 90, "carriers_by_spin": {"majority": {"plasma_energy_eV": 4.5, "states_at_fermi_level_per_eV_per_atom": 0.11, "electron_phonon_coupling_lambda": 0.076, "transport_electron_phonon_coupling": 0.073}, "minority": {"plasma_energy_eV": 2.5, "states_at_fermi_level_per_eV_per_atom": 0.48, "electron_phonon_coupling_lambda": 0.43, "transport_electron_phonon_coupling": 0.45}}}, "ground_state": {"method": "r²SCAN", "program": "dft", "energy_above_hull_meV_per_atom": 0, "magnetic_order": "ferromagnetic"}, "notes_on_the_results": {"notes": ["The values aren't for the structure given, but for the one to which it relaxes again in PBEsol, where its volume is 3.0% smaller. The moments within its atoms' spheres are 7% below the ground state's, and its net moment is 17.79 μB per formula unit, against the ground state's 18.45.", "Any mean free path isn't scaled to the converged plasma energies, and its convergence wasn't checked. With an eighth of the points on the mesh for the Fermi surface, the resistivity differs by 10%. For a spin that carries much of the current, the density of states on the mesh for the Fermi surface is 10% above the converged one, so λ is probably about as much too high. The phonons' own mesh wasn't refined. The phonons were calculated directly at none of the wavevectors that would double the primitive cell, so an instability there could be missed.", "The remaining notes are on the crystal's structure and ground state.", "The ground state leaves out spin–orbit coupling, which is strong on Rh, and can change or remove the moments, and with them the order and any gap."]}, "run_times": {"this_property": ["PBEsol single point, 2 runs (8 atoms, spin-polarised): 8 s (5×5×5 k-mesh) and 13 s (10×10×10 k-mesh) on 4 vCPUs (Intel Xeon).", "PBEsol relaxation (8 atoms, 8×8×8 k-mesh, spin-polarised, 5 steps): 17 s on 4 vCPUs (Intel Xeon).", "PBEsol DFPT electron–phonon coupling with its ground state and Boltzmann resistivity (8 atoms, 6×6×6 k-mesh, 3×3×3 q-mesh, 16×16×16 fine k- and q-mesh, spin-polarised): 20 min on 60 vCPUs (AMD EPYC).", "Together these used 20 vCPU-hours."]}}